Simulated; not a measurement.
{"formula": "Cu(O2)(SeO3)", "space_group": "P2_1/c", "property": "refractive index and optical absorption", "method": {"name": "r²SCAN by independent particles, moved to HSE06's gap, without excitons, local fields, phonons or spin–orbit coupling", "program": "dft", "known_error": "We have no test on magnets, and in our tests on 54 other crystals with direct gaps over 1.2 eV, it missed the refractive index measured below the gap by 3% on average."}, "notes": ["The onsets share the error of HSE06's gap. In our tests on nine magnetic oxides of copper, HSE06's gap was always wider than the measured one, by 1.4 eV on average.", "The remaining notes are on the crystal's structure and ground state.", "r²SCAN can choose the wrong magnetic order, or give one to a crystal that really has none."], "caution": "Some of these results are doubtful; see the notes after them.", "values": {"refractive_index_at_long_wavelengths": 1.93, "electronic_permittivity": 3.71, "refractive_index_at_589_nm": 2.01, "refractive_index_at_589_nm_by_polarisation": {"at 23° from c": 1.91, "along b": 2.0, "at 41° from a": 2.11}, "birefringence_at_long_wavelengths": 0.183, "birefringence_at_589_nm": 0.206, "abbe_number": 14, "onset_of_direct_absorption_at_1_per_μm_eV": 3.39, "onset_above_band_gap_eV": 0.02, "onset_of_direct_absorption_at_10_per_μm_eV": 3.48, "direct_absorption_at_589_nm_per_μm": 0, "efficiency_of_an_ideal_solar_cell_0.5_μm_thick_by_direct_absorption_percent": 1.8}, "structure": {"cell": {"a": 5.324, "b": 10.476, "c": 6.878, "beta": 108.53}, "sites": [["Cu", "4e", 0.0504, 0.1192, -0.1142], ["Se", "4e", 0.3661, 0.6562, 0.378], ["O", "4e", 0.1488, 0.7224, 0.8533], ["O", "4e", 0.2216, 0.5464, 0.5108], ["O", "4e", 0.2816, 0.0486, 0.563], ["O", "4e", 0.1626, 0.0555, 0.3825], ["O", "4e", 0.379, 0.2048, -0.0835]], "relaxed_in": "r²SCAN", "starting_structure": "a calculated one from the Alexandria database"}, "ground_state": {"method": "r²SCAN", "program": "dft", "energy_above_hull_meV_per_atom": 81, "magnetic_order": "antiferromagnetic"}, "notes_on_the_results": {"notes": ["Every transition is moved up by 2.01 eV, which makes the least direct gap 3.36 eV, as in HSE06. That is also its band gap.", "The transition across r²SCAN's least direct gap is forbidden or nearly so: its Kane energy 2|p|²/m is under 0.01 eV. No transition at that point up to 3.0 eV higher has a mean Kane energy of 1 eV.", "The polarisations' onsets lie close together: their spread, from where one reaches 1 per μm to where all do, is 0.05 eV.", "Up to 10 eV, the mean ε₂, smoothed by 0.1 eV, has peaks of 2.6 at 3.8 eV, 2.6 at 4.7 eV and 4.1 at 9.4 eV.", "The shift exceeds the gap that it corrects, so the strength of the absorption near the edge is uncertain. Where that absorption is strong, the index is uncertain too, even at long wavelengths. In a magnet one shift for all transitions is crude, and those within an ion's own shell, which colour many such crystals, are missing. Local fields, which are strong in a molecule or a molecular ion, would lower the index most along its bonds, and can halve the birefringence.", "The remaining notes are on the crystal's structure and ground state.", "The crystal's relaxation moved far from the starting structure.", "Without a U, the gap in r²SCAN of a compound with moments on an open d shell can be several times too narrow."]}, "run_times": {"this_property": ["HSE06 single point with band energies (56 atoms, 6 k-points, bands at 7 k-points, spin-polarised): 1.9 min on 32 vCPUs (Intel Xeon).", "r²SCAN single point with independent-particle optics (56 atoms, 60 k-points, 419 bands, k·p interpolation between the k-points, spin-polarised): 2.9 min on 16 vCPUs (AMD EPYC).", "r²SCAN single point with independent-particle optics (56 atoms, 60 k-points, 1 k-point for the optics, 70 empty bands, spin-polarised): 2.6 min on 16 vCPUs (Intel Xeon).", "Together these used 2.5 vCPU-hours."]}}